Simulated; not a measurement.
{"formula": "Sr4NiFe3O12", "space_group": "Im-3m", "property": "magnetocrystalline anisotropy and orbital moments", "method": {"name": "r²SCAN with spin–orbit coupling, by second variation with a local stand-in for r²SCAN's exchange–correlation kernel in the spins' response", "program": "dft", "known_error": "On 20 ferromagnetic metals in our tests, given their measured structures and orders, it had the measured easy direction for 15 and the anisotropy constant within a factor of two for 10, but another order can reverse its sign."}, "notes": ["The finest k-mesh has 216 points, with 129 empty bands and a smearing of 0.1 eV.", "By its cubic symmetry the crystal has no anisotropy of second order.", "An element's sites are numbered as they come in the structure.", "The remaining notes are on the crystal's structure and ground state.", "r²SCAN+U can choose the wrong magnetic order, or give one to a crystal that really has none."], "caution": "The crystal's structure or ground state is in some doubt; see the notes after the results.", "values": {"anisotropy_constant_MJ_per_m3": null}, "structure": {"cell": {"a": 7.667}, "sites": [["Sr", "8c", 0.25, 0.25, 0.25], ["Ni", "2a", 0, 0, 0], ["Fe", "6b", 0, 0.5, 0.5], ["O", "12d", 0.25, 0, 0.5], ["O", "12e", 0.2556, 0, 0]], "relaxed_in": "r²SCAN+U (U = 2.4 eV on Ni and 2.5 eV on Fe)", "starting_structure": "a calculated one from the Alexandria database"}, "ground_state": {"method": "r²SCAN+U", "program": "dft", "energy_above_hull_meV_per_atom": 23, "magnetic_order": "ferromagnetic"}, "notes_on_the_results": {"notes": ["None of the figures below is given as a value, since it is an oxide or a halide that comes out as a metal, which is often false and then spoils the anisotropy.", "Spin–orbit coupling is added to the collinear state by second variation. In r²SCAN the spin moments within atomic spheres are Ni 1.19, Fe 2.94, O1 0.08, O2 0.10 μB. This calculation leaves out the U, so its moments and gap differ from the ground state's. The net spin moment gives μ₀M = 0.62 T.", "Orbital moments within atomic spheres, in second variation, with the spins along a, and positive where parallel to the atom's spin: Ni 0.059; Fe 0.008 μB.", "The remaining notes are on the crystal's structure and ground state.", "The crystal comes out as a metal with its U, which suits insulators: a U favours moments, and an order of charges or orbitals that would open a gap can be missed."]}, "run_times": {"this_property": ["r²SCAN single point with force-theorem magnetic anisotropy (20 atoms, 6×6×6 k-mesh, spin-polarised): 38 s on 16 vCPUs (AMD EPYC)."]}}